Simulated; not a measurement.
{"molecule": "Ru(OMe)", "what": "The cross section and rate for the ionisation of methoxoruthenium by electrons, with its polarisability, in the gas", "formula": "CH3ORu", "ligands": {"OMe": "methoxo"}, "about": "Each species is calculated as one molecule in vacuum, in its lowest form found. Molecules are chosen to fill series, and some have never been made.", "series": ["The ions of M(OMe), in the gas", "The ions of RuX, in the gas", "The ions of Ru(OMe)ₙ, in the gas"], "method": {"structure": "The lowest form found of the neutral, a quartet, from starts that the learned potential OrbMol-v2 proposed. It was relaxed in ωB97X-D3(BJ), in PySCF.", "cross_section": "The binary-encounter-Bethe (BEB) model of Kim and Rudd (Phys. Rev. A 50, 3954), a formula with no fitted constant, on the binding and kinetic energies of Hartree–Fock orbitals from PySCF 2.15.1. Those are in def2-TZVP. The level with the largest share (78%) of the orbital that ωB97X-D3(BJ)'s ion lacks is moved to ωB97M-V's vertical ionisation energy, as is any that lies above that, and the others keep Hartree–Fock's energies, which are often too deep. The rates depend strongly on those levels, so they're rougher than the peak. It's the total over all the ions that a collision gives, but leaves out excitation followed by autoionisation. Orbitals of like energies are listed together. Atoms beyond Ne have that basis uncontracted, and SBKJC core potentials, after Huo and Kim (Chem. Phys. Lett. 319, 576). Ionisation from those cores is left out.", "on_G₀W₀'s_levels": "The same sum, on ωB97X-D3(BJ)'s orbitals in that basis, with their binding energies from PySCF's G₀W₀ (density-fitted, by analytic continuation), and with no level moved. Each estimates a band of the photoelectron spectrum, without spin–orbit coupling, though beyond about 20 eV a real band often breaks up into satellites. Levels that DFT puts deeper than 40 eV only keep DFT's energies, and are marked so. A level's make-up is Löwdin's, in the free atoms' orbitals. Each spin has levels of its own, which only roughly stand for the ion's multiplets.", "dipole_and_polarisability": "ωB97M-V without its VV10 term, in PySCF, with all electrons in x2c-TZVPPall and diffuse functions. The polarisability is the electronic part alone, from the dipole in small static fields."}, "checks_against_measurements": ["On 1 measured peak cross section of a transition metal's compound, BEB on Hartree–Fock's levels is off by 0.30 Å² (2.0%), but that is too few to judge. BEB on G₀W₀'s levels is off by 9.7%.", "The rates, and the cross sections away from the peak, aren't checked.", "On 23 measured first photoelectron bands of transition metals' compounds (mostly closed shells), G₀W₀ is off by a mean of 0.25 eV (2.6%) and at most 0.7 eV, which passes the limit of 5% that was set beforehand. Their deeper levels aren't checked.", "On 16 measured polarisabilities (of hydrides, halides, three metallocenes and OsO4), ωB97M-V is off by a mean of 0.31 Å³ (3.6%), which passes the limit of 6% that was set beforehand, as do its trends. It had no case like this one, so this counts as unchecked."], "doubts": ["Some of these results are doubtful; see the notes after them."], "vertical_ionisation_energy_eV": {"ωB97M-V": 7.49, "PBE0-D3(BJ)": 7.38, "r²SCAN-D4": 7.34, "B2GP-PLYP-D3(BJ)": 7.38, "CCSD(T)": 7.39}, "Hartree–Fock_orbitals_[binding_eV,kinetic_eV,electrons]": [[8.3, 55.6, 1], [8.7, 65.8, 2, "moved to the ionisation energy"], [9.3, 64.5, 1], [10.2, 68.2, 1], [10.5, 53.2, 2], [11.1, 65.9, 1], [11.7, 66.8, 1], [12.3, 55.0, 1], [12.6, 57.7, 1], [14.6, 49.8, 1], [15.0, 48.4, 1], [15.3, 31.2, 1], [15.5, 35.0, 2], [15.9, 41.0, 1], [23.3, 42.5, 2], [33.7, 69.9, 2], [55.6, 60.0, 3], [61.3, 59.5, 3], [83.4, 37.2, 1], [88.1, 36.8, 1], [305.4, 436.0, 2], [556.7, 794.4, 2]], "BEB_cross_section_Å²": {"8 eV": 0.0768, "10 eV": 0.553, "12 eV": 1.32, "15 eV": 2.69, "20 eV": 5.07, "30 eV": 8.19, "50 eV": 10.7, "70 eV": 11.3, "100 eV": 11.1, "200 eV": 9.05, "500 eV": 5.46, "1000 eV": 3.35}, "its_peak": {"eV": 76, "Å²": 11.3}, "BEB_rate_coefficient_for_Maxwellian_electrons_m³_per_s": {"kT = 2 eV": {"value": 7.1e-16, "with_the_methods'_highest_and_lowest_ionisation_energies": [7.1e-16, 7.5e-16]}, "kT = 3 eV": {"value": 4.1e-15, "with_the_methods'_highest_and_lowest_ionisation_energies": [4.1e-15, 4.3e-15]}, "kT = 5 eV": {"value": 2.1e-14, "with_the_methods'_highest_and_lowest_ionisation_energies": [2.1e-14, 2.1e-14]}, "kT = 10 eV": {"value": 8.9e-14, "with_the_methods'_highest_and_lowest_ionisation_energies": [8.9e-14, 9e-14]}}, "on_G₀W₀'s_levels": {"G₀W₀_levels_[binding_eV,kinetic_eV,electrons,make-up]": [[7.1, 65.7, 1, "87% Ru 4d"], [7.5, 52.4, 1, "43% Ru 4d, 27% O 2p"], [7.5, 64.2, 1, "96% Ru 4d"], [8.2, 68.6, 1, "45% Ru 4d, 45% O 2p"], [8.4, 68.3, 1, "84% Ru 4d"], [9.0, 65.7, 1, "100% Ru 4d"], [9.4, 53.5, 1, "66% O 2p"], [9.7, 67.1, 1, "99% Ru 4d"], [9.9, 55.5, 1, "57% O 2p"], [10.9, 55.6, 2, "43% Ru 4d, 33% O 2p"], [14.0, 48.2, 2, "45% O 2p, 28% C 2p"], [14.7, 31.8, 2, "49% C 2p, 26% H 1s"], [14.7, 37.4, 1, "43% C 2p, 28% O 2p"], [14.9, 41.5, 1, "37% C 2p, 34% O 2p"], [21.1, 44.7, 2, "36% C 2s, 33% H 1s"], [29.0, 70.6, 2, "64% O 2s"], [50.5, 60.3, 3, "99% Ru 4p", "DFT's"], [52.9, 60.1, 3, "100% Ru 4p", "DFT's"], [74.1, 37.3, 1, "99% Ru 4s", "DFT's"], [76.2, 37.3, 1, "99% Ru 4s", "DFT's"], [279.8, 435.6, 2, "99% C 1s", "DFT's"], [521.6, 793.9, 2, "100% O 1s", "DFT's"]], "BEB_cross_section_Å²": {"8 eV": 0.166, "10 eV": 1.01, "12 eV": 2.22, "15 eV": 3.97, "20 eV": 6.72, "30 eV": 10.1, "50 eV": 12.7, "70 eV": 13.3, "100 eV": 12.9, "200 eV": 10.4, "500 eV": 6.2, "1000 eV": 3.78}, "its_peak": {"eV": 72, "Å²": 13.3}, "BEB_rate_coefficient_for_Maxwellian_electrons_m³_per_s": {"kT = 2 eV": 1.2e-15, "kT = 3 eV": 6.3e-15, "kT = 5 eV": 2.9e-14, "kT = 10 eV": 1.1e-13}, "agreement": "Its first level, at 7.11 eV, is 4% below ωB97M-V's vertical ionisation energy without its spin–orbit shift. Its peak is 17% above that on Hartree–Fock's levels, and its rate at kT = 3 eV is 52% above theirs."}, "in_ωB97M-V": {"dipole_moment_D": 2.91, "mean_polarisability_Å³": 9.35}, "atoms_in_ωB97X-D3(BJ)_Å": "Ru 0.000 0.000 0.000; C -0.651 2.536 -1.286; O -0.895 1.156 -1.195; H -1.307 2.963 -2.055; H -0.860 3.051 -0.339; H 0.388 2.750 -1.572", "notes_on_the_results": {"doubts": ["Hartree–Fock settled in another electronic state than DFT's, so the sum on its levels is rougher than usual."]}, "run_times": ["ωB97X-D3(BJ) relaxations of a neutral species, with its vibrations, and its single points in four functionals and with spin–orbit coupling, and its ions at that structure, its Hartree–Fock orbitals and its dipole in small fields, in PySCF (6 atoms): 1,032 s on 4 vCPUs (Intel Xeon).", "ωB97X-D3(BJ) single points of a neutral and its cation, with the neutral's Hartree–Fock orbitals and G0W0 levels, in PySCF (6 atoms): 203 s on 4 vCPUs (AMD EPYC)."]}